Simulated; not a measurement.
{"formula": "Zn3GaAlSe6", "space_group": "R3", "property": "surface energy and band edges", "of": {"face": "(0 1 -1 2)", "terminations": ["half a plane of Se, with Zn at 0.55 Å beneath it as cut", "half a plane of Se, with ZnGa at 1.36 Å beneath it as cut"]}, "method": {"name": "r²SCAN on a slab", "program": "dft"}, "notes": ["The cut leaves half of one plane on each side, and a face that ends in a whole plane can have very different values.", "The cut breaks 3.8 Zn–Se (2.48 to 2.52 Å), 1.9 Al–Se (2.41 Å) and 1.9 Ga–Se (2.44 Å) bonds per nm², for the two new faces together.", "The slab's two sides differ, so its energy and stress are their means, and any pair of numbers is in the order of the terminations.", "The slab is bare and stoichiometric. A learned potential (PET-OMat) chose its cut and starting positions, from which r²SCAN relaxed it, with its middle held.", "The remaining notes are on the crystal's structure and ground state.", "The gap in r²SCAN is typically 20 to 30% too narrow, by our tests."], "caution": "Some of these results are doubtful; see the notes after them.", "values": {"mean_surface_energy_J_per_m2": null, "ionisation_energy_eV": null, "electron_affinity_eV": null}, "structure": {"cell": {"a": 6.867, "c": 19.354}, "sites": [["Zn", "9b", 0.0057, 0.3154, 0], ["Ga", "3a", 0, 0, 0.1647], ["Al", "3a", 0, 0, 0.5006], ["Se", "3a", 0, 0, 0.2907], ["Se", "3a", 0, 0, 0.6261], ["Se", "3a", 0, 0, 0.9478], ["Se", "9b", 0.0005, 0.3363, 0.127]], "relaxed_in": "r²SCAN", "starting_structure": "a calculated one, made by putting other elements into a structure from the Materials Project or the Crystallography Open Database and relaxing it with the learned potential PET-OMat", "slab": {"atoms": 33, "thickness_A": 15.2, "surface_cell": {"a": 6.87, "b": 7.57, "gamma": 90.0}}}, "ground_state": {"method": "r²SCAN", "program": "dft", "energy_above_hull_meV_per_atom": 22, "magnetic_order": "none"}, "notes_on_the_results": {"notes": ["More than 3.5 Å below the face, neighbouring atoms move 0.5 Å against each other as the slab relaxes, so it may no longer be a piece of this crystal. So its figures are unreliable, and none is given as a value."], "on_the_method": {"known_error": "None applies, since it gives no value."}}, "run_times": {"this_property": ["The learned potential PET-OMat, first guess at the structure, which DFT may not use (11 atoms): 9 s on 4 vCPUs (AMD EPYC).", "The learned potential PET-OMat, screening and relaxations of candidate slabs, 4 runs (at most 128 atoms): from 63 s (1 face) to 6.3 min (13 faces) on 16 vCPUs (AMD EPYC), summing to 10 min.", "r²SCAN single point, 23 runs: from 18 s (33 atoms, 6 k-points, cell with vacuum) to 11 min (132 atoms, 20 k-points, cell with vacuum) on 16 vCPUs (AMD EPYC), summing to 39 min.", "r²SCAN single point, 7 runs: from 16 s (11 atoms, 42 k-points) to 71 s (22 atoms, 32 k-points) on 4 vCPUs, summing to 4.2 min.", "r²SCAN relaxation in a fixed cell, 7 runs (cell with vacuum): from 29 s (33 atoms, 6 k-points, 6 steps) to 4.2 min (132 atoms, 4 k-points, 6 steps) on 16 vCPUs (AMD EPYC), summing to 11 min.", "r²SCAN single point with band energies, 3 runs (6 k-points, cell with vacuum): from 52 s (55 atoms, bands at 17 k-points) to 8.2 min (132 atoms, bands at 14 k-points) on 16 vCPUs (AMD EPYC), summing to 11 min.", "r²SCAN single point with band energies, 2 runs (11 atoms, bands at 1 k-point): 8 s (3×3×3 k-mesh) and 10 s (50 k-points) on 4 vCPUs (AMD EPYC).", "HSE06 single point with band energies (11 atoms, 50 k-points, bands at 2 k-points): 36 s on 16 vCPUs (AMD EPYC).", "HSE06 single point, 3 runs (4 k-points, cell with vacuum): from 75 s (33 atoms) to 15 min (88 atoms) on 16 vCPUs (AMD EPYC), summing to 17 min.", "Together these used 24 vCPU-hours.", "These runs were for 7 cuts of its faces together."]}}